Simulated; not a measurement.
{"formula": "Co8Rh2Pt", "space_group": "C2/m", "property": "plasma frequency and Fermi velocity", "method": {"name": "r²SCAN", "program": "The DFT code and BoltzTraP2 26.3.1", "known_error": "In our tests on 28 metals, its plasma frequencies missed the measured ones by 13% in the median and were mostly too high, most of all in the magnets Fe and FeSn, at 1.7 and 2.6 times the measured."}, "notes": ["The sums over the Fermi surface are at 300 K, without spin–orbit coupling. The plasma frequency is Drude's, unscreened. All electrons are taken to have one mean free path λ, which isn't calculated. Correlations that make electrons heavier are left out.", "These are the figures of the magnetic order that is given, and can change much with that order.", "The remaining notes are on the crystal's structure and ground state.", "r²SCAN puts the magnetic metals Cr, Fe and Co too low in energy beside many of their compounds, so one that has been made can seem unstable, most of all where that element is among its competing phases.", "The magnetic orders were compared without spin–orbit coupling, which is strong on Rh, and can change which is lowest.", "r²SCAN can give a metal moments that are too large, or that the real one lacks, and can choose the wrong order."], "caution": "Some of these results are doubtful; see the notes after them.", "structure": {"cell": {"a": 13.078, "b": 3.637, "c": 5.792, "beta": 106.04}, "sites": [["Co", "4i", 0.0875, 0, 0.4586], ["Co", "4i", 0.1818, 0, 0.9093], ["Co", "4i", 0.3614, 0, 0.8203], ["Co", "4i", 0.4566, 0, 0.282], ["Rh", "4i", 0.2749, 0, 0.3568], ["Pt", "2a", 0, 0, 0]], "relaxed_in": "r²SCAN", "starting_structure": "a calculated one from the Alexandria database"}, "values": {"plasma_frequency_eV": 5.26, "rms_fermi_velocity_1e5_m_per_s": 4.04, "resistivity_times_mean_free_path_1e-16_ohm_m2": 9.07, "lowest_plasma_frequency_eV": 5.08, "highest_plasma_frequency_eV": 5.5, "resistivity_times_mean_free_path_along_best_axis_1e-16_ohm_m2": 8.28, "resistivity_times_mean_free_path_along_worst_axis_1e-16_ohm_m2": 10.2, "spin_polarisation_of_current_percent": 34}, "ground_state": {"method": "r²SCAN", "program": "dft", "energy_above_hull_meV_per_atom": 41, "magnetic_order": "ferromagnetic"}, "notes_on_the_results": {"notes": ["The plasma frequency is 5.50 eV at 9° from a, 5.19 along b and 5.08 at 9° from the normal to the ab plane, with a root mean square of 5.26.", "The resistivity times λ is 8.28 × 10⁻¹⁶ Ω m² along b, 8.92 at 13° from [10−1] and 10.2 at 31° from [101], with a harmonic mean of 9.07.", "The mean plasma frequency is 4.30 eV for the majority spin and 3.02 eV for the minority spin, which add in squares. In these sums the two spins have 0.12 and 0.66 states per eV and atom, with root-mean-square velocities of 8.31 and 2.53 × 10⁵ m/s. With one relaxation time, the current's spin polarisation is 34%, in favour of the majority spin.", "A check of the slopes at some points suggests that the interpolation makes the plasma frequency about 3% too low."]}, "run_times": {"this_property": ["r²SCAN single point with band energies, 52 runs (11 atoms, 768 k-points, spin-polarised): from 28 s (bands at 168 k-points) to 2.4 min (bands at 329 k-points) on 16 vCPUs, summing to 49 min.", "BoltzTraP2, band interpolation and Boltzmann transport, 3 runs (11 atoms): from 25 s (20 bands, 168 irreducible k-points) to 40 s (22 bands, 1,217 irreducible k-points) on 4 vCPUs (AMD EPYC), summing to 1.7 min.", "BoltzTraP2, band interpolation and Boltzmann transport, 2 runs (11 atoms, 22 bands): 90 s (3,724 irreducible k-points) and 5.6 min (9,898 irreducible k-points) on 32 vCPUs (AMD EPYC).", "Together these used 17 vCPU-hours."]}}